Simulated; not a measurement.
{"formula": "CsBr", "space_group": "Pm-3m", "property": "a first look at the phonon spectrum and its stability", "method": {"name": "harmonic phonons in a learned potential, starting from the crystal as relaxed in r²SCAN+rVV10", "program": "the learned potential PET-OMat", "settings": {"potential": "PET-OMat"}, "run_in": "PET-OMat", "by_quantity": ["standard entropy: PET-OMat, harmonic, on a structure that the potential relaxed and DFT didn't, at 298 K", "heat capacity: PET-OMat, harmonic, at constant volume, on a structure that the potential relaxed and DFT didn't, at 298 K", "highest phonon at Γ without LO–TO splitting: PET-OMat, harmonic, on a structure that the potential relaxed and DFT didn't"], "in_general": "The potential, and not DFT, relaxes the crystal. Force constants come from moving each atom in a supercell. A potential has no electric fields or spins, so the LO–TO splitting is missing. In PET-MAD, 14 of 217 non-magnetic crystals known at room temperature have imaginary modes, and nine in ten of the stable ones' entropies lie within 8% of measured ones (CRC Handbook; Robie and Hemingway, 1995). The potential gives the forces, and no DFT is run. Our own scripts relax the crystal, and find the force constants and frequencies at the calculated wavevectors. phonopy interpolates, and the scripts sum over its modes."}, "notes": ["Dispersion: every mode's frequency in cm⁻¹ along three lines from Γ, in the reciprocal axes of the conventional cell, up to the wave that doubles the primitive cell. A point with * is interpolated."], "values": {"has_no_imaginary_phonon_by_a_learned_potential": true, "lowest_optical_phonon_at_Γ_(negative_if_imaginary)_by_a_learned_potential_in_cm⁻¹": 55, "highest_phonon_at_Γ_without_the_LO_shift_by_a_learned_potential_in_cm⁻¹": 55, "lowest_phonon_among_the_waves_that_double_the_cell_(negative_if_imaginary)_by_a_learned_potential_in_cm⁻¹": 25, "most_imaginary_phonon_(negative_or_0_if_there_is_none)_by_a_learned_potential_in_cm⁻¹": 0, "top_of_the_phonon_spectrum_by_a_learned_potential_in_cm⁻¹": 95, "mean_phonon_frequency_by_a_learned_potential_in_cm⁻¹": 51, "ratio_of_the_lowest_phonon_gap's_upper_edge_to_its_lower_(1_if_there_is_no_gap)_by_a_learned_potential": 1, "zero-point_energy_by_a_learned_potential_in_meV_per_atom": 9.6, "vibrational_entropy_at_298_K_by_a_learned_potential_in_J/(K·mol_of_atoms)": 61.2, "harmonic_heat_capacity_at_298_K_by_a_learned_potential_in_J/(K·mol_of_atoms)": 24.8}, "structure": {"cell": {"a": 4.261}, "sites": [["Cs", "1a", 0, 0, 0], ["Br", "1b", 0.5, 0.5, 0.5]], "relaxed_in": "r²SCAN+rVV10", "starting_structure": "a measured one from the Crystallography Open Database"}, "notes_on_the_results": {"notes": ["Harmonic phonons in the learned potential PET-OMat, which learned PBE, from moving each atom in a supercell at least 24 Å across. The potential itself relaxed the crystal, to 42.36 Å³ per atom (10% more than in r²SCAN+rVV10), and every value here is for that structure, which DFT didn't relax. The potential has no electric fields, so a polar insulator's LO–TO splitting is missing, and the top of its spectrum may be too low.", "Structure as PET-OMat, and not DFT, relaxed it: {\"group\": \"Pm-3m\", \"cell\": {\"a\": 4.392}, \"sites\": [[\"Cs\", \"1a\", 0, 0, 0], [\"Br\", \"1b\", 0.5, 0.5, 0.5]]} Neighbours: Cs has 8 Br at 3.80 Å [CsBr₈ cube]. Br has 8 Cs at 3.80 Å.", "Stability: no mode is imaginary at the wavevectors that were calculated, and the interpolation finds none between them, though it can miss a weak instability to a uniform strain.", "At Γ the optical modes are at 55 (×3) cm⁻¹. The whole spectrum's top is 95 cm⁻¹.", "On the zone's boundary, where a wave doubles the cell, the lowest mode at each point is 25 cm⁻¹ at M, 30 cm⁻¹ at X and 51 cm⁻¹ at R. The softest has 100% of its kinetic energy on Cs. Cs moves furthest.", "The spectrum has no gap wider than 6 cm⁻¹.", "The mean frequency is 51 cm⁻¹. By element it is 44 for Cs and 59 for Br. At 298 K the root-mean-square displacement along one axis is 0.205 Å for Cs and 0.195 Å for Br.", "The zero-point energy is 9.6 meV per atom, and the vibrational free energy, with it, is −112 meV per atom at 298 K, −334 at 600 K and −688 at 1000 K. At 298 K the entropy is 61.2 and the heat capacity at constant volume 24.8 J/(K·mol of atoms), which is 99% of 3R. These leave out anharmonicity, thermal expansion and any part of the electrons or spins.", "Along (ζ, 0, 0), ζ = 0: 0 (×3), 55 (×3); ζ = 1/8*: 10 (×2), 24, 55 (×2), 77; ζ = 1/4: 19 (×2), 45, 51 (×2), 95; ζ = 3/8*: 26 (×2), 46 (×2), 61, 91; ζ = 1/2: 30 (×2), 45 (×2), 70, 84.", "Along (ζ, ζ, 0), ζ = 0: as above; ζ = 1/8*: 13, 20, 28, 56, 57, 86; ζ = 1/4: 22, 36, 47, 50, 62, 81; ζ = 3/8*: 25, 40, 46, 55, 67, 69; ζ = 1/2: 25, 39, 49 (×2), 68 (×2).", "Along (ζ, ζ, ζ), ζ = 0: as above; ζ = 1/8: 22 (×2), 32, 56 (×2), 91; ζ = 1/4: 39 (×2), 49, 60 (×2), 71; ζ = 3/8: 48 (×2), 50, 65 (×2), 66; ζ = 1/2: 51 (×3), 67 (×3)."]}, "run_times": {"this_calculation": ["The learned potential PET-OMat, relaxation, and finite-displacement phonons in a supercell (256 atoms, 12 displacements): 16 s on 4 vCPUs (AMD EPYC).", "phonopy, phonon spectrum and thermal properties from given force constants (2 atoms): 2 s on 4 vCPUs (AMD EPYC).", "phonopy, phonon dispersion from given force constants (2 atoms): 2 s on 4 vCPUs (AMD EPYC).", "Together these used 80 vCPU-seconds."]}}